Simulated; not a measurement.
{"material": "YB₁₂ on c-BN(110)", "family": "contacts to nitride semiconductors", "design": {"semiconductor": "c-BN", "face": "(110)", "contact": "YB12"}, "name": "YB₁₂ on c-BN(110)", "semiconductor": "c-BN", "semiconductor_face": "(110)", "contact": "YB12", "contact_structure": "relaxed from COD 2310102", "contact_space_group": "Fm-3m", "spin": "none, so any magnetic order is left out", "terminating_element": null, "segregated_element": null, "method": "Periodic cells of alternating semiconductor and contact, each with two interfaces and its own orientation of the contact, which takes the strain. The learned potential PET-MAD chose each cell's endings and arrangement. Our DFT code then relaxed all but the semiconductor's middle in r²SCAN (PAW, 480 eV). A barrier joins r²SCAN's Fermi level to the bulk's HSE06 band edges through the electrostatic potential in that middle, with spin–orbit coupling in the valence edge. It and the interface energy are means of the cell's two interfaces. The interface energy is against the bulk semiconductor and the strained contact, whose strain energy is the learned potential's, at the chemical potentials given, which are in the middle of any range that is left free, and against the pure element for any added atoms. That with no reservoir has each cell at the potentials that favour it least, of those that the two crystals allow. A relaxation has settled once its forces are under 0.12 eV/Å and the next step promises under 0.03 eV, or once they are under 0.35 eV/Å and two steps have gained under 0.03 eV.", "check_against_measurements": {"summary": "This method failed its comparison with measurements on such contacts. Against published electron barriers of 13 contacts on GaN and AlN, it was 1.16 eV off (root mean square), though studies of n-type and p-type layers differ by more than that among themselves. Within one study, the difference between two contacts was 1.00 eV off, which is worse than the 0.42 eV of predicting none. AlGaN₂, BN, most compounds and interface energies are unchecked. That comparison came before the search was made to favour stoichiometric faces, and a rerun of most of its cases was still worse than predicting none. The calculated gaps of GaN and AlN are 3.15 and 5.61 eV, against a measured 3.43 (Liu et al., MRS Proceedings) and 6.02 (Physical Review B 82, 075208, 2010). So these values are this method's, and aren't known to be a real contact's.", "properties": {}}, "notes": ["every interface is clean and at 0 K; the search lets the outer 3 to 4 Å of each crystal mix, which for a reactive metal can take up most or all of the contact, as that may be only 11 Å thick", "the search is short and can miss the lowest arrangement, and the barriers have no image lowering or band bending", "the k-mesh is shifted to leave out the zone's centre, so states at a band's very edge aren't sampled; a negative barrier means that the Fermi level lies in the band, and its size is rough", "VASP supplied the band edges' small steps from the k-mesh to the true extrema, and the spin–orbit shift", "in choosing the cells, any more or less N than a stoichiometric face has was priced at whichever end of the semiconductor's range of chemical potentials favours it least"], "electron_barrier_eV": 2.62, "hole_barrier_eV": 3.16, "hse06_band_gap_eV": 5.78, "interface_energy_J_per_m2": 3.51, "interface_energy_with_no_reservoir_J_per_m2": 3.56, "values_are": "means over the cells", "cells_without_a_result": 0, "barrier_standard_error_eV": 0.55, "barrier_standard_error_is": "from these cells' scatter", "chemical_potentials_against_the_elements_eV": {"B": -0.14, "N": -2.5, "Y": -1.74}, "cells": [{"contact_face": "(100)", "contact_strains_percent": [2.3, -3.5], "area_angstrom2": 55.4, "formula": "B190N96Y8", "electron_barrier_eV": 2.08, "hole_barrier_eV": 3.7, "interface_energy_J_per_m2": 3.68, "k_mesh": [4, 4, 1], "largest_force_eV_per_angstrom": 0.211, "relaxation_settled": true, "thickest_mixed_layer_angstrom": 0.0, "contact_atoms": 102, "contact_atoms_over_3.6_angstrom_from_the_semiconductors": 68, "structure_from_the_learned_potential": {"lattice_angstrom": [[0.0, 7.227, 0.0], [-7.665, 0.0, 0.0], [-0.001, 1.815, 35.743]], "species": ["B", "B", "B", "B", "B", "B", "B", "B", "B", "B", "Y", "B", "B", "B", "Y", "B", "B", "B", "B", "B", "B", "B", "B", "B", "B", "B", "N", "B", "N", "B", "N", "N", "N", "N", "B", "B", "B", "B", "N", "N", "B", "N", "B", "N", "N", "B", "B", "N", "B", "N", "N", "B", "B", "B", "N", "N", "N", "N", "B", "B", "B", "B", "B", "N", "B", "N", "N", "N", "N", "B", "B", "N", "B", "B", "N", "B", "B", "N", "N", "B", "B", "B", "N", "N", "N", "N", "N", "N", "N", "N", "N", "B", "B", "B", "B", "B", "B", "N", "N", "N", "N", "N", "N", "B", "B", "B", "B", "B", "B", "N", "N", "N", "N", "N", "N", "B", "B", "B", "B", "B", "B", "N", "N", "N", "N", "N", "N", "B", "B", "B", "B", "B", "B", "N", "N", "N", "N", "N", "N", "B", "B", "B", "B", "B", "B", "N", "N", "N", "N", "N", "N", "B", "B", "B", "B", "B", "B", "B", "B", "B", "N", "N", "N", "N", "B", "B", "N", "N", "B", "N", "N", "N", "B", "B", "B", "B", "N", "N", "N", "B", "B", "B", "B", "B", "N", "N", "N", "N", "B", "B", "N", "B", "N", "N", "B", "B", "B", "N", "N", "B", "N", "N", "B", "N", "B", "B", "B", "B", "N", "N", "N", "N", "B", "N", "B", "N", "B", "B", "B", "B", "B", "B", "B", "B", "B", "B", "B", "Y", "B", "B", "B", "Y", "B", "B", "B", "B", "B", "B", "B", "B", "B", "B", "B", "B", "B", "B", "B", "B", "B", "B", "Y", "Y", "B", "B", "B", "B", "B", "B", "B", "B", "B", "B", "B", "B", "B", "B", "B", "B", "B", "B", "B", "B", "B", "B", "B", "B", "Y", "Y", "B", "B", "B", "B", "B", "B", "B", "B", "B", "B", "B", "B", "B", "B", "B", "B"], "cartesian_positions_angstrom": [[-4.593, 6.803, -13.704], [-0.813, 3.15, -13.591], [-7.218, 1.92, -13.58], [-7.175, 4.335, -13.517], [-5.869, 3.118, -13.49], [-3.325, 5.502, -13.438], [-3.361, 0.808, -13.366], [-2.03, 6.747, -13.434], [-4.783, 5.741, -12.424], [-5.797, 4.46, -12.381], [-3.344, 3.135, -12.26], [-4.909, 0.552, -12.281], [-6.144, 1.83, -12.251], [-0.742, 2.035, -12.248], [-7.293, 6.703, -12.24], [-2.029, 5.483, -12.154], [-0.728, 4.196, -12.129], [-2.028, 0.772, -12.117], [-3.518, 5.358, -11.342], [-3.564, 0.893, -11.198], [-5.82, 3.13, -11.16], [-6.83, 4.457, -11.069], [-7.568, 2.958, -10.997], [-4.493, 6.709, -10.984], [-2.59, 6.732, -10.919], [-3.773, 1.815, -9.714], [-5.181, 2.653, -9.706], [-6.479, 5.431, -9.669], [-5.08, 6.266, -9.623], [-3.784, 5.355, -9.594], [-2.53, 2.679, -9.55], [-0.027, 2.53, -9.548], [-0.016, 6.354, -9.522], [-2.497, 6.276, -9.466], [-6.379, 1.9, -9.28], [-1.219, 5.622, -9.262], [-1.34, 1.947, -9.268], [-5.08, 7.182, -8.347], [-3.843, 0.88, -8.347], [-3.83, 4.462, -8.346], [-5.121, 3.626, -8.342], [-1.251, 4.482, -8.321], [-2.562, 3.593, -8.313], [-6.392, 4.498, -8.328], [-6.372, 0.85, -8.297], [-0.006, 0.006, -8.276], [-2.579, 0.005, -8.256], [-1.303, 0.882, -8.267], [-7.643, 3.633, -8.254], [-5.102, 6.299, -7.045], [-5.113, 2.703, -7.055], [-3.838, 1.794, -7.047], [-3.833, 5.394, -7.03], [-6.382, 5.413, -7.03], [-2.557, 2.704, -7.012], [-0.0, 2.704, -7.01], [-2.557, 6.309, -7.003], [0.003, 6.321, -7.011], [-1.271, 5.427, -6.973], [-6.377, 1.809, -6.979], [-1.288, 1.812, -6.962], [-5.096, -0.014, -5.749], [-5.108, 3.608, -5.748], [-3.828, 0.898, -5.761], [-2.567, 3.603, -5.731], [-6.382, 4.514, -5.753], [-3.839, 4.508, -5.754], [-6.378, 0.895, -5.746], [-1.279, 4.505, -5.745], [-2.557, -0.008, -5.723], [0.006, -0.005, -5.73], [-1.276, 0.899, -5.731], [0.01, 3.615, -5.725], [-3.831, 1.805, -4.464], [-5.109, 2.709, -4.478], [-6.384, 5.422, -4.462], [-3.829, 5.417, -4.46], [-5.105, 6.32, -4.476], [-2.551, 2.706, -4.466], [-1.274, 5.419, -4.455], [-6.384, 1.808, -4.454], [-1.273, 1.806, -4.448], [0.002, 6.327, -4.467], [-2.554, 6.322, -4.464], [0.002, 2.715, -4.468], [-1.278, 4.517, -3.194], [-1.278, 0.903, -3.194], [-6.387, 4.517, -3.194], [-6.387, 0.903, -3.194], [-3.832, 4.517, -3.194], [-3.832, 0.903, -3.194], [0.0, 0.0, -3.194], [0.0, 3.613, -3.194], [-5.11, 0.0, -3.194], [-5.11, 3.613, -3.194], [-2.555, 0.0, -3.194], [-2.555, 3.613, -3.194], [0.0, 6.323, -1.916], [0.0, 2.71, -1.916], [-5.11, 6.323, -1.916], [-5.11, 2.71, -1.916], [-2.555, 6.323, -1.916], [-2.555, 2.71, -1.916], [-6.387, 1.807, -1.916], [-6.387, 5.42, -1.916], [-3.832, 1.807, -1.916], [-3.832, 5.42, -1.916], [-1.278, 1.807, -1.916], [-1.278, 5.42, -1.916], [-6.387, 0.903, -0.639], [-6.387, 4.517, -0.639], [-3.832, 0.903, -0.639], [-3.832, 4.517, -0.639], [-1.278, 0.903, -0.639], [-1.278, 4.517, -0.639], [-5.11, 3.613, -0.639], [-5.11, 7.227, -0.639], [-2.555, 3.613, -0.639], [-2.555, 7.227, -0.639], [0.0, 3.613, -0.639], [0.0, 7.227, -0.639], [-5.11, 2.71, 0.639], [-5.11, 6.323, 0.639], [-2.555, 2.71, 0.639], [-2.555, 6.323, 0.639], [-7.665, 2.71, 0.639], [-7.665, 6.323, 0.639], [-3.832, 5.42, 0.639], [-3.832, 1.807, 0.639], [-1.278, 5.42, 0.639], [-1.278, 1.807, 0.639], [-6.387, 5.42, 0.639], [-6.387, 1.807, 0.639], [-3.832, 4.517, 1.916], [-3.832, 0.903, 1.916], [-1.278, 4.517, 1.916], [-1.278, 0.903, 1.916], [-6.387, 4.517, 1.916], [-6.387, 0.903, 1.916], [-2.555, 0.0, 1.916], [-2.555, 3.613, 1.916], [0.0, 0.0, 1.916], [0.0, 3.613, 1.916], [-5.11, 0.0, 1.916], [-5.11, 3.613, 1.916], [-2.555, 6.323, 3.194], [-2.555, 2.71, 3.194], [0.0, 6.323, 3.194], [0.0, 2.71, 3.194], [-5.11, 6.323, 3.194], [-5.11, 2.71, 3.194], [-1.278, 1.807, 3.194], [-1.278, 5.42, 3.194], [-6.387, 1.807, 3.194], [-6.387, 5.42, 3.194], [-3.832, 1.807, 3.194], [-3.832, 5.42, 3.194], [-5.111, 3.614, 4.448], [-2.554, 3.614, 4.454], [-5.113, 0.0, 4.449], [-3.834, 4.519, 4.468], [-3.835, 0.901, 4.462], [-6.388, 4.516, 4.468], [-6.39, 0.904, 4.464], [0.0, -0.002, 4.461], [-2.554, -0.0, 4.46], [-1.278, 0.898, 4.471], [-1.278, 4.513, 4.476], [0.0, 3.61, 4.467], [-5.11, 2.709, 5.73], [-5.112, 6.316, 5.734], [-2.551, 2.702, 5.742], [-3.825, 5.426, 5.724], [-3.831, 1.801, 5.724], [-6.394, 1.805, 5.724], [-6.398, 5.415, 5.736], [-0.008, 6.315, 5.752], [-2.552, 6.321, 5.748], [-7.671, 2.702, 5.761], [-1.272, 1.791, 5.747], [-1.279, 5.417, 5.746], [-5.116, 3.624, 6.959], [-5.109, 0.006, 6.963], [-2.543, 3.613, 6.973], [-6.392, 0.892, 7.001], [-3.834, 0.898, 7.004], [-6.39, 4.508, 7.01], [-3.826, 4.51, 7.005], [-0.003, -0.022, 7.027], [-2.55, -0.007, 7.024], [-1.272, 0.883, 7.045], [-0.005, 3.599, 7.047], [-1.281, 4.506, 7.049], [-5.131, 2.685, 8.256], [-6.411, 1.816, 8.252], [-3.812, 5.448, 8.243], [-3.833, 1.812, 8.272], [-2.536, 2.658, 8.294], [-5.088, 6.29, 8.313], [-6.398, 5.4, 8.309], [-7.666, 6.268, 8.337], [-2.559, 6.309, 8.325], [-1.291, 5.433, 8.334], [-0.006, 2.693, 8.348], [-1.242, 1.768, 8.347], [-5.169, 3.749, 9.258], [-5.055, 0.193, 9.266], [-2.551, 3.704, 9.278], [-6.329, 0.86, 9.461], [-3.855, 0.933, 9.518], [-3.86, 4.346, 9.533], [-6.36, 4.482, 9.542], [-7.62, 7.17, 9.581], [-1.25, 0.854, 9.622], [-2.646, 0.02, 9.662], [-1.354, 4.46, 9.693], [-7.61, 3.63, 9.709], [-6.418, 1.32, 10.914], [-0.66, 1.3, 10.978], [-3.738, 4.774, 10.984], [-2.998, 6.268, 11.063], [-1.988, 4.94, 11.149], [-7.392, 2.706, 11.191], [-7.348, 7.173, 11.332], [-5.86, 2.586, 12.11], [-4.563, 6.006, 12.119], [-5.86, 0.069, 12.149], [-3.462, 1.293, 12.23], [-4.579, 3.855, 12.237], [-2.295, 3.645, 12.252], [-1.072, 2.364, 12.276], [-7.184, 4.949, 12.254], [-1.961, 6.269, 12.371], [-0.949, 0.327, 12.414], [-7.193, 2.628, 13.355], [-5.867, 1.337, 13.43], [-7.156, 0.083, 13.429], [-2.045, 4.934, 13.493], [-3.342, 6.158, 13.503], [-3.385, 3.725, 13.566], [-4.638, 4.964, 13.585], [-0.751, 1.388, 13.694], [-4.673, 1.343, 14.65], [-0.839, 4.923, 14.664], [-3.353, 0.168, 14.71], [-7.173, 3.812, 14.652], [-3.354, 2.511, 14.771], [-7.188, 6.096, 14.682], [-1.973, 1.343, 14.905], [-5.821, 4.97, 14.814], [-7.181, 1.332, 16.004], [-3.369, 4.942, 16.004], [-2.081, 2.652, 16.027], [-5.938, 6.262, 15.987], [-4.692, 0.223, 16.001], [-0.821, 3.806, 16.001], [-4.706, 2.433, 16.014], [-0.847, 6.07, 15.986], [-2.108, 0.007, 16.003], [-5.948, 3.635, 15.971], [-2.019, 1.325, 17.162], [-5.858, 4.946, 17.167], [-3.351, 2.562, 17.248], [-7.186, 6.161, 17.25], [-3.356, 0.106, 17.257], [-7.182, 3.739, 17.26], [-4.616, 1.332, 17.375], [-0.795, 4.95, 17.357], [-4.646, 4.951, 18.386], [-0.802, 1.333, 18.367], [-3.351, 3.759, 18.472], [-7.189, 0.125, 18.476], [-3.354, 6.141, 18.483], [-7.184, 2.543, 18.485], [-2.01, 4.946, 18.578], [-5.837, 1.325, 18.583], [-7.2, 4.943, 19.732], [-3.348, 1.333, 19.738], [-2.107, 6.265, 19.751], [-5.913, 2.654, 19.709], [-4.654, 3.81, 19.74], [-0.861, 0.227, 19.739], [-4.681, 6.07, 19.755], [-0.874, 2.433, 19.726], [-2.116, 3.633, 19.769], [-5.94, 0.006, 19.737], [-1.992, 4.971, 20.922], [-5.812, 1.342, 20.831], [-3.354, 6.105, 21.053], [-7.185, 2.521, 20.961], [-3.34, 3.804, 21.083], [-7.186, 0.156, 21.021], [-4.662, 4.924, 21.078], [-0.832, 1.343, 21.091]]}, "structure_relaxed_in_r2scan": {"lattice_angstrom": [[0.0, 7.227, 0.0], [-7.665, 0.0, 0.0], [-0.001, 1.807, 35.803]], "species": ["B", "B", "B", "B", "B", "B", "B", "B", "B", "B", "Y", "B", "B", "B", "Y", "B", "B", "B", "B", "B", "B", "B", "B", "B", "B", "B", "N", "B", "N", "B", "N", "N", "N", "N", "B", "B", "B", "B", "N", "N", "B", "N", "B", "N", "N", "B", "B", "N", "B", "N", "N", "B", "B", "B", "N", "N", "N", "N", "B", "B", "B", "B", "B", "N", "B", "N", "N", "N", "N", "B", "B", "N", "B", "B", "N", "B", "B", "N", "N", "B", "B", "B", "N", "N", "N", "N", "N", "N", "N", "N", "N", "B", "B", "B", "B", "B", "B", "N", "N", "N", "N", "N", "N", "B", "B", "B", "B", "B", "B", "N", "N", "N", "N", "N", "N", "B", "B", "B", "B", "B", "B", "N", "N", "N", "N", "N", "N", "B", "B", "B", "B", "B", "B", "N", "N", "N", "N", "N", "N", "B", "B", "B", "B", "B", "B", "N", "N", "N", "N", "N", "N", "B", "B", "B", "B", "B", "B", "B", "B", "B", "N", "N", "N", "N", "B", "B", "N", "N", "B", "N", "N", "N", "B", "B", "B", "B", "N", "N", "N", "B", "B", "B", "B", "B", "N", "N", "N", "N", "B", "B", "N", "B", "N", "N", "B", "B", "B", "N", "N", "B", "N", "N", "B", "N", "B", "B", "B", "B", "N", "N", "N", "N", "B", "N", "B", "N", "B", "B", "B", "B", "B", "B", "B", "B", "B", "B", "B", "Y", "B", "B", "B", "Y", "B", "B", "B", "B", "B", "B", "B", "B", "B", "B", "B", "B", "B", "B", "B", "B", "B", "B", "Y", "Y", "B", "B", "B", "B", "B", "B", "B", "B", "B", "B", "B", "B", "B", "B", "B", "B", "B", "B", "B", "B", "B", "B", "B", "B", "Y", "Y", "B", "B", "B", "B", "B", "B", "B", "B", "B", "B", "B", "B", "B", "B", "B", "B"], "cartesian_positions_angstrom": [[-4.712, 6.863, -13.697], [-0.886, 3.204, -13.561], [-7.242, 1.995, -13.582], [-7.203, 4.341, -13.558], [-5.867, 3.158, -13.477], [-3.371, 5.625, -13.494], [-3.384, 0.768, -13.446], [-2.016, 6.777, -13.414], [-4.813, 5.786, -12.426], [-5.818, 4.505, -12.396], [-3.342, 3.142, -12.35], [-4.93, 0.618, -12.269], [-6.176, 1.877, -12.209], [-0.784, 2.075, -12.232], [-7.336, 6.741, -12.324], [-2.068, 5.496, -12.161], [-0.735, 4.247, -12.12], [-2.063, 0.833, -12.131], [-3.55, 5.374, -11.343], [-3.592, 0.928, -11.182], [-5.823, 3.184, -11.15], [-6.845, 4.496, -11.073], [-7.557, 2.954, -11.011], [-4.497, 6.738, -10.98], [-2.618, 6.772, -10.935], [-3.78, 1.841, -9.708], [-5.183, 2.678, -9.682], [-6.478, 5.451, -9.675], [-5.094, 6.301, -9.605], [-3.802, 5.384, -9.591], [-2.525, 2.695, -9.564], [-0.028, 2.564, -9.531], [-0.02, 6.375, -9.54], [-2.492, 6.303, -9.474], [-6.386, 1.911, -9.31], [-1.218, 5.627, -9.308], [-1.343, 1.948, -9.304], [-5.082, 7.209, -8.354], [-3.842, 0.905, -8.334], [-3.832, 4.475, -8.336], [-5.121, 3.628, -8.358], [-1.251, 4.507, -8.322], [-2.558, 3.607, -8.348], [-6.386, 4.515, -8.322], [-6.373, 0.88, -8.292], [-0.004, 0.017, -8.308], [-2.575, 0.03, -8.275], [-1.294, 0.906, -8.26], [-7.641, 3.647, -8.282], [-5.101, 6.306, -7.046], [-5.115, 2.704, -7.048], [-3.834, 1.807, -7.056], [-3.831, 5.402, -7.042], [-6.385, 5.419, -7.042], [-2.556, 2.719, -7.016], [0.001, 2.712, -7.016], [-2.557, 6.321, -7.012], [-0.0, 6.333, -7.01], [-1.271, 5.431, -6.996], [-6.38, 1.814, -6.997], [-1.291, 1.825, -6.98], [-5.106, -0.006, -5.765], [-5.108, 3.61, -5.761], [-3.835, 0.901, -5.759], [-2.559, 3.61, -5.749], [-6.386, 4.512, -5.751], [-3.835, 4.51, -5.753], [-6.384, 0.904, -5.749], [-1.275, 4.518, -5.745], [-2.562, -0.0, -5.742], [0.003, -0.001, -5.74], [-1.277, 0.905, -5.736], [0.004, 3.614, -5.742], [-3.832, 1.804, -4.478], [-5.109, 2.708, -4.474], [-6.382, 5.419, -4.475], [-3.834, 5.416, -4.474], [-5.106, 6.325, -4.477], [-2.555, 2.711, -4.467], [-1.282, 5.421, -4.466], [-6.383, 1.804, -4.469], [-1.278, 1.807, -4.464], [0.0, 6.322, -4.466], [-2.559, 6.325, -4.467], [0.004, 2.71, -4.466], [-1.278, 4.517, -3.194], [-1.278, 0.903, -3.194], [-6.387, 4.517, -3.194], [-6.387, 0.903, -3.194], [-3.832, 4.517, -3.194], [-3.832, 0.903, -3.194], [0.0, 0.0, -3.194], [0.0, 3.613, -3.194], [-5.11, 0.0, -3.194], [-5.11, 3.613, -3.194], [-2.555, 0.0, -3.194], [-2.555, 3.613, -3.194], [0.0, 6.323, -1.916], [0.0, 2.71, -1.916], [-5.11, 6.323, -1.916], [-5.11, 2.71, -1.916], [-2.555, 6.323, -1.916], [-2.555, 2.71, -1.916], [-6.387, 1.807, -1.916], [-6.387, 5.42, -1.916], [-3.832, 1.807, -1.916], [-3.832, 5.42, -1.916], [-1.278, 1.807, -1.916], [-1.278, 5.42, -1.916], [-6.387, 0.903, -0.639], [-6.387, 4.517, -0.639], [-3.832, 0.903, -0.639], [-3.832, 4.517, -0.639], [-1.278, 0.903, -0.639], [-1.278, 4.517, -0.639], [-5.11, 3.613, -0.639], [-5.11, 7.227, -0.639], [-2.555, 3.613, -0.639], [-2.555, 7.227, -0.639], [0.0, 3.613, -0.639], [0.0, 7.227, -0.639], [-5.11, 2.71, 0.639], [-5.11, 6.323, 0.639], [-2.555, 2.71, 0.639], [-2.555, 6.323, 0.639], [-7.665, 2.71, 0.639], [-7.665, 6.323, 0.639], [-3.832, 5.42, 0.639], [-3.832, 1.807, 0.639], [-1.278, 5.42, 0.639], [-1.278, 1.807, 0.639], [-6.387, 5.42, 0.639], [-6.387, 1.807, 0.639], [-3.832, 4.517, 1.916], [-3.832, 0.903, 1.916], [-1.278, 4.517, 1.916], [-1.278, 0.903, 1.916], [-6.387, 4.517, 1.916], [-6.387, 0.903, 1.916], [-2.555, 0.0, 1.916], [-2.555, 3.613, 1.916], [0.0, 0.0, 1.916], [0.0, 3.613, 1.916], [-5.11, 0.0, 1.916], [-5.11, 3.613, 1.916], [-2.555, 6.323, 3.194], [-2.555, 2.71, 3.194], [0.0, 6.323, 3.194], [0.0, 2.71, 3.194], [-5.11, 6.323, 3.194], [-5.11, 2.71, 3.194], [-1.278, 1.807, 3.194], [-1.278, 5.42, 3.194], [-6.387, 1.807, 3.194], [-6.387, 5.42, 3.194], [-3.832, 1.807, 3.194], [-3.832, 5.42, 3.194], [-5.11, 3.614, 4.463], [-2.552, 3.614, 4.466], [-5.111, 0.004, 4.464], [-3.831, 4.518, 4.467], [-3.831, 0.906, 4.468], [-6.385, 4.52, 4.47], [-6.391, 0.903, 4.467], [-0.003, -0.004, 4.475], [-2.554, -0.001, 4.474], [-1.278, 0.9, 4.473], [-1.278, 4.517, 4.478], [0.001, 3.614, 4.476], [-5.11, 2.713, 5.735], [-5.107, 6.327, 5.742], [-2.547, 2.713, 5.745], [-3.828, 5.426, 5.737], [-3.827, 1.811, 5.74], [-6.394, 1.806, 5.741], [-6.392, 5.422, 5.749], [-0.003, 6.32, 5.756], [-2.554, 6.324, 5.752], [-7.668, 2.708, 5.756], [-1.272, 1.797, 5.761], [-1.278, 5.423, 5.763], [-5.12, 3.632, 6.981], [-5.105, 0.018, 6.99], [-2.546, 3.623, 6.993], [-6.394, 0.901, 7.013], [-3.831, 0.915, 7.008], [-6.386, 4.528, 7.013], [-3.829, 4.524, 7.011], [-0.005, -0.014, 7.044], [-2.549, 0.005, 7.041], [-1.27, 0.896, 7.05], [-0.0, 3.617, 7.051], [-1.281, 4.516, 7.05], [-5.125, 2.712, 8.262], [-6.409, 1.841, 8.273], [-3.815, 5.456, 8.28], [-3.832, 1.827, 8.305], [-2.536, 2.691, 8.291], [-5.087, 6.322, 8.318], [-6.392, 5.416, 8.345], [-7.665, 6.287, 8.338], [-2.563, 6.328, 8.32], [-1.294, 5.445, 8.357], [-0.009, 2.72, 8.334], [-1.246, 1.795, 8.358], [-5.174, 3.758, 9.303], [-5.052, 0.215, 9.306], [-2.554, 3.723, 9.31], [-6.325, 0.891, 9.473], [-3.854, 0.963, 9.54], [-3.861, 4.378, 9.533], [-6.355, 4.507, 9.565], [-7.635, 7.196, 9.592], [-1.263, 0.884, 9.606], [-2.648, 0.036, 9.675], [-1.351, 4.491, 9.679], [-7.612, 3.655, 9.708], [-6.449, 1.354, 10.936], [-0.665, 1.321, 10.98], [-3.724, 4.764, 11.013], [-3.012, 6.305, 11.072], [-1.989, 4.993, 11.151], [-7.424, 2.737, 11.182], [-7.383, 7.184, 11.345], [-5.895, 2.643, 12.13], [-4.568, 6.056, 12.119], [-5.901, 0.077, 12.16], [-3.508, 1.323, 12.316], [-4.616, 3.884, 12.231], [-2.342, 3.685, 12.208], [-1.098, 2.425, 12.27], [-7.171, 4.951, 12.346], [-1.985, 6.314, 12.395], [-0.983, 0.371, 12.427], [-7.218, 2.581, 13.439], [-5.85, 1.36, 13.412], [-7.202, 0.202, 13.49], [-2.036, 4.966, 13.474], [-3.37, 6.152, 13.554], [-3.409, 3.8, 13.579], [-4.716, 5.012, 13.561], [-0.875, 1.444, 13.699], [-4.657, 1.368, 14.641], [-0.806, 4.958, 14.632], [-3.389, 0.15, 14.736], [-7.199, 3.758, 14.702], [-3.4, 2.588, 14.768], [-7.226, 6.219, 14.723], [-2.077, 1.382, 14.886], [-5.922, 5.005, 14.766], [-7.263, 1.372, 16.055], [-3.457, 4.981, 16.031], [-2.168, 2.692, 16.044], [-5.99, 6.277, 16.005], [-4.747, 0.281, 16.02], [-0.899, 3.895, 16.013], [-4.748, 2.449, 16.022], [-0.911, 6.059, 15.996], [-2.173, 0.041, 16.023], [-5.985, 3.689, 15.99], [-2.07, 1.363, 17.208], [-5.905, 4.978, 17.23], [-3.396, 2.571, 17.315], [-7.228, 6.178, 17.299], [-3.396, 0.16, 17.314], [-7.217, 3.787, 17.302], [-4.674, 1.367, 17.402], [-0.843, 4.989, 17.39], [-4.674, 4.989, 18.41], [-0.84, 1.367, 18.396], [-3.386, 3.785, 18.499], [-7.228, 0.158, 18.486], [-3.396, 6.181, 18.502], [-7.228, 2.574, 18.485], [-2.075, 4.978, 18.569], [-5.906, 1.363, 18.587], [-7.29, 4.98, 19.769], [-3.433, 1.372, 19.748], [-2.158, 6.276, 19.795], [-6.0, 2.688, 19.757], [-4.73, 3.892, 19.787], [-0.914, 0.28, 19.78], [-4.742, 6.062, 19.804], [-0.916, 2.449, 19.777], [-2.153, 3.689, 19.81], [-6.005, 0.044, 19.777], [-2.094, 5.005, 21.036], [-5.916, 1.381, 20.922], [-3.395, 6.221, 21.076], [-7.234, 2.59, 21.032], [-3.367, 3.755, 21.098], [-7.222, 0.146, 21.063], [-4.638, 4.957, 21.167], [-0.824, 1.367, 21.158]]}}, {"contact_face": "(110)", "contact_strains_percent": [-3.5, -3.5], "area_angstrom2": 36.9, "formula": "B110N52Y5", "electron_barrier_eV": 3.17, "hole_barrier_eV": 2.61, "interface_energy_J_per_m2": 3.34, "rough_electron_barriers_at_the_semiconductors_upper_and_lower_faces_from_the_field_in_its_middle_eV": [2.95, 3.39], "k_mesh": [6, 4, 1], "largest_force_eV_per_angstrom": 0.302, "relaxation_settled": true, "thickest_mixed_layer_angstrom": 0.0, "contact_atoms": 63, "contact_atoms_over_3.6_angstrom_from_the_semiconductors": 39, "structure_from_the_learned_potential": {"lattice_angstrom": [[5.11, 0.0, 0.0], [0.0, 7.227, 0.0], [-2.558, -0.642, 30.427]], "species": ["B", "B", "B", "B", "B", "B", "B", "B", "B", "B", "Y", "B", "B", "B", "B", "B", "N", "N", "B", "B", "B", "B", "N", "N", "N", "B", "N", "B", "B", "N", "N", "B", "N", "B", "B", "B", "B", "N", "N", "N", "B", "B", "B", "N", "N", "N", "B", "N", "N", "N", "N", "N", "B", "B", "B", "B", "N", "N", "N", "N", "B", "B", "B", "B", "N", "N", "N", "N", "B", "B", "B", "B", "N", "N", "N", "N", "B", "B", "B", "B", "N", "N", "N", "N", "B", "B", "B", "B", "N", "N", "N", "N", "B", "B", "B", "B", "N", "B", "B", "N", "N", "B", "B", "N", "B", "B", "B", "N", "N", "B", "N", "N", "N", "N", "N", "B", "B", "B", "B", "N", "B", "B", "B", "B", "B", "Y", "B", "B", "B", "B", "B", "B", "B", "B", "B", "B", "B", "B", "Y", "B", "B", "B", "B", "B", "B", "B", "B", "B", "B", "B", "B", "Y", "B", "B", "B", "B", "B", "B", "B", "B", "B", "B", "B", "B", "Y", "B", "B"], "cartesian_positions_angstrom": [[3.834, 6.134, -12.347], [0.436, 1.173, -12.105], [2.129, 1.175, -12.104], [0.434, 3.848, -11.993], [2.127, 3.847, -11.993], [2.942, 7.153, -11.333], [4.73, -0.074, -11.333], [2.944, 5.149, -11.222], [4.721, 5.15, -11.224], [1.284, 2.453, -11.165], [3.837, 2.271, -10.239], [-0.026, 6.335, -9.915], [2.584, 6.338, -9.917], [3.833, 5.175, -9.677], [1.285, 2.373, -9.307], [1.285, 5.609, -9.261], [3.838, 4.29, -8.461], [1.282, 0.998, -8.331], [2.56, 0.089, -8.33], [0.008, 0.088, -8.327], [0.13, 3.514, -8.289], [2.443, 3.51, -8.297], [3.84, 0.897, -8.284], [1.29, 4.568, -8.231], [2.56, 6.326, -7.04], [3.839, 5.429, -7.032], [0.004, 6.321, -7.046], [3.837, 1.796, -7.026], [1.283, 1.799, -6.981], [0.017, 2.688, -6.975], [2.546, 2.69, -6.985], [1.282, 5.447, -6.968], [3.836, 4.52, -5.774], [2.564, 0.011, -5.736], [5.11, -0.0, -5.738], [5.11, 3.61, -5.733], [2.561, 3.609, -5.738], [3.84, 0.903, -5.732], [1.277, 0.893, -5.736], [1.278, 4.521, -5.728], [3.831, 5.423, -4.469], [3.84, 1.81, -4.46], [1.275, 1.81, -4.457], [2.557, 6.326, -4.473], [5.111, 2.716, -4.46], [5.106, 6.321, -4.469], [1.279, 5.423, -4.455], [2.556, 2.708, -4.461], [3.832, 4.517, -3.194], [3.832, 0.903, -3.194], [1.278, 4.517, -3.194], [1.278, 0.903, -3.194], [0.0, 0.0, -3.194], [0.0, 3.613, -3.194], [2.555, 0.0, -3.194], [2.555, 3.613, -3.194], [0.0, 6.323, -1.916], [0.0, 2.71, -1.916], [2.555, 6.323, -1.916], [2.555, 2.71, -1.916], [1.278, 1.807, -1.916], [1.278, 5.42, -1.916], [3.832, 1.807, -1.916], [3.832, 5.42, -1.916], [1.278, 0.903, -0.639], [1.278, 4.517, -0.639], [3.832, 0.903, -0.639], [3.832, 4.517, -0.639], [2.555, 3.613, -0.639], [2.555, 7.227, -0.639], [5.11, 3.613, -0.639], [5.11, 7.227, -0.639], [2.555, 2.71, 0.639], [2.555, 6.323, 0.639], [0.0, 2.71, 0.639], [0.0, 6.323, 0.639], [3.832, 5.42, 0.639], [3.832, 1.807, 0.639], [1.278, 5.42, 0.639], [1.278, 1.807, 0.639], [3.832, 4.517, 1.916], [3.832, 0.903, 1.916], [1.278, 4.517, 1.916], [1.278, 0.903, 1.916], [0.0, 0.0, 1.916], [0.0, 3.613, 1.916], [2.555, 0.0, 1.916], [2.555, 3.613, 1.916], [0.0, 6.323, 3.194], [0.0, 2.71, 3.194], [2.555, 6.323, 3.194], [2.555, 2.71, 3.194], [1.278, 1.807, 3.194], [1.278, 5.42, 3.194], [3.832, 1.807, 3.194], [3.832, 5.42, 3.194], [1.278, 0.897, 4.442], [5.111, 0.012, 4.45], [2.554, 0.011, 4.446], [3.83, 0.883, 4.47], [3.823, 4.512, 4.466], [5.09, 3.607, 4.488], [2.566, 3.598, 4.493], [1.277, 4.514, 4.513], [1.275, 5.579, 5.549], [3.831, 1.79, 5.73], [1.275, 1.81, 5.734], [2.568, 2.688, 5.748], [5.092, 2.691, 5.743], [3.827, 5.377, 5.741], [-0.003, 6.29, 5.78], [2.55, 6.296, 5.775], [1.267, 0.918, 6.943], [3.831, 4.518, 7.034], [3.823, 0.942, 7.037], [0.004, 0.086, 7.048], [2.532, 0.086, 7.047], [4.994, 3.398, 7.149], [2.67, 3.397, 7.152], [1.276, 3.868, 7.595], [3.832, 5.534, 8.111], [3.83, 2.186, 8.131], [2.185, 6.376, 8.545], [0.362, 6.377, 8.544], [1.274, 4.729, 8.796], [1.276, 1.888, 9.111], [4.703, 5.376, 9.578], [2.955, 5.374, 9.578], [3.831, 1.923, 9.992], [2.15, 6.781, 10.291], [0.398, 6.783, 10.289], [0.464, 4.199, 10.392], [2.086, 4.196, 10.396], [2.936, 0.812, 11.091], [4.726, 0.814, 11.095], [4.74, 2.936, 11.114], [2.929, 2.937, 11.114], [1.275, 5.535, 11.267], [3.831, 5.501, 12.057], [2.107, 1.869, 12.212], [0.448, 1.868, 12.219], [1.279, 5.519, 12.933], [4.68, 3.172, 12.928], [4.675, 0.596, 12.944], [2.985, 0.596, 12.942], [2.98, 3.169, 12.928], [0.384, 4.34, 13.836], [0.38, 6.661, 13.85], [3.833, 1.892, 13.805], [2.174, 6.663, 13.854], [2.17, 4.337, 13.84], [1.28, 1.886, 14.7], [4.673, 5.496, 14.892], [2.989, 5.496, 14.895], [3.834, 1.892, 15.556], [2.133, 6.818, 15.63], [2.136, 4.176, 15.628], [0.42, 4.173, 15.622], [0.419, 6.816, 15.625], [2.93, 0.786, 16.541], [2.932, 2.999, 16.57], [1.274, 5.488, 16.416], [4.738, 2.996, 16.572], [4.74, 0.787, 16.542], [3.833, 5.481, 17.33], [2.12, 1.891, 17.688], [0.443, 1.891, 17.691]]}, "structure_relaxed_in_r2scan": {"lattice_angstrom": [[5.11, 0.0, 0.0], [0.0, 7.227, 0.0], [-2.553, -0.641, 30.446]], "species": ["B", "B", "B", "B", "B", "B", "B", "B", "B", "B", "Y", "B", "B", "B", "B", "B", "N", "N", "B", "B", "B", "B", "N", "N", "N", "B", "N", "B", "B", "N", "N", "B", "N", "B", "B", "B", "B", "N", "N", "N", "B", "B", "B", "N", "N", "N", "B", "N", "N", "N", "N", "N", "B", "B", "B", "B", "N", "N", "N", "N", "B", "B", "B", "B", "N", "N", "N", "N", "B", "B", "B", "B", "N", "N", "N", "N", "B", "B", "B", "B", "N", "N", "N", "N", "B", "B", "B", "B", "N", "N", "N", "N", "B", "B", "B", "B", "N", "B", "B", "N", "N", "B", "B", "N", "B", "B", "B", "N", "N", "B", "N", "N", "N", "N", "N", "B", "B", "B", "B", "N", "B", "B", "B", "B", "B", "Y", "B", "B", "B", "B", "B", "B", "B", "B", "B", "B", "B", "B", "Y", "B", "B", "B", "B", "B", "B", "B", "B", "B", "B", "B", "B", "Y", "B", "B", "B", "B", "B", "B", "B", "B", "B", "B", "B", "B", "Y", "B", "B"], "cartesian_positions_angstrom": [[3.831, 6.109, -12.352], [0.427, 1.169, -12.124], [2.128, 1.17, -12.124], [0.426, 3.81, -11.997], [2.13, 3.809, -11.997], [2.94, 7.159, -11.35], [4.723, -0.069, -11.35], [2.953, 5.094, -11.216], [4.708, 5.094, -11.216], [1.277, 2.421, -11.158], [3.832, 2.281, -10.255], [-0.04, 6.335, -9.93], [2.591, 6.336, -9.931], [3.83, 5.171, -9.678], [1.277, 2.355, -9.347], [1.276, 5.61, -9.257], [3.831, 4.279, -8.474], [1.276, 0.998, -8.333], [2.557, 0.099, -8.328], [-0.002, 0.097, -8.328], [0.13, 3.513, -8.304], [2.42, 3.515, -8.304], [3.833, 0.919, -8.292], [1.275, 4.583, -8.231], [2.563, 6.326, -7.048], [3.835, 5.428, -7.034], [-0.009, 6.332, -7.045], [3.833, 1.813, -7.032], [1.279, 1.798, -6.99], [0.019, 2.707, -6.987], [2.539, 2.709, -6.987], [1.274, 5.46, -6.973], [3.834, 4.525, -5.766], [2.567, -0.002, -5.746], [5.095, 0.011, -5.749], [5.112, 3.616, -5.74], [2.553, 3.621, -5.742], [3.826, 0.912, -5.734], [1.281, 0.882, -5.744], [1.276, 4.53, -5.729], [3.838, 5.428, -4.47], [3.834, 1.814, -4.466], [1.286, 1.799, -4.473], [2.563, 6.32, -4.465], [5.119, 2.706, -4.464], [5.11, 6.327, -4.473], [1.28, 5.426, -4.462], [2.556, 2.714, -4.465], [3.832, 4.517, -3.194], [3.832, 0.903, -3.194], [1.278, 4.517, -3.194], [1.278, 0.903, -3.194], [0.0, 0.0, -3.194], [0.0, 3.613, -3.194], [2.555, 0.0, -3.194], [2.555, 3.613, -3.194], [0.0, 6.323, -1.916], [0.0, 2.71, -1.916], [2.555, 6.323, -1.916], [2.555, 2.71, -1.916], [1.278, 1.807, -1.916], [1.278, 5.42, -1.916], [3.832, 1.807, -1.916], [3.832, 5.42, -1.916], [1.278, 0.903, -0.639], [1.278, 4.517, -0.639], [3.832, 0.903, -0.639], [3.832, 4.517, -0.639], [2.555, 3.613, -0.639], [2.555, 7.227, -0.639], [5.11, 3.613, -0.639], [5.11, 7.227, -0.639], [2.555, 2.71, 0.639], [2.555, 6.323, 0.639], [0.0, 2.71, 0.639], [0.0, 6.323, 0.639], [3.832, 5.42, 0.639], [3.832, 1.807, 0.639], [1.278, 5.42, 0.639], [1.278, 1.807, 0.639], [3.832, 4.517, 1.916], [3.832, 0.903, 1.916], [1.278, 4.517, 1.916], [1.278, 0.903, 1.916], [0.0, 0.0, 1.916], [0.0, 3.613, 1.916], [2.555, 0.0, 1.916], [2.555, 3.613, 1.916], [0.0, 6.323, 3.194], [0.0, 2.71, 3.194], [2.555, 6.323, 3.194], [2.555, 2.71, 3.194], [1.278, 1.807, 3.194], [1.278, 5.42, 3.194], [3.832, 1.807, 3.194], [3.832, 5.42, 3.194], [1.277, 0.912, 4.452], [5.114, 0.018, 4.456], [2.55, 0.018, 4.456], [3.832, 0.887, 4.465], [3.833, 4.519, 4.47], [5.096, 3.61, 4.494], [2.572, 3.607, 4.498], [1.28, 4.52, 4.51], [1.276, 5.57, 5.566], [3.834, 1.789, 5.738], [1.278, 1.821, 5.759], [2.572, 2.698, 5.746], [5.095, 2.701, 5.741], [3.832, 5.399, 5.743], [0.007, 6.305, 5.764], [2.546, 6.303, 5.763], [1.277, 0.937, 6.954], [3.834, 4.537, 7.027], [3.832, 0.936, 7.031], [0.024, 0.088, 7.057], [2.53, 0.088, 7.056], [4.993, 3.404, 7.142], [2.675, 3.404, 7.145], [1.279, 3.891, 7.58], [3.834, 5.549, 8.108], [3.835, 2.166, 8.136], [2.192, 6.35, 8.523], [0.365, 6.349, 8.523], [1.279, 4.718, 8.802], [1.279, 1.884, 9.102], [4.72, 5.358, 9.556], [2.948, 5.357, 9.556], [3.834, 1.91, 9.999], [2.15, 6.779, 10.292], [0.408, 6.779, 10.292], [0.467, 4.184, 10.384], [2.092, 4.183, 10.384], [2.929, 0.806, 11.098], [4.74, 0.808, 11.098], [4.744, 2.932, 11.121], [2.926, 2.932, 11.122], [1.28, 5.541, 11.26], [3.835, 5.487, 12.029], [2.109, 1.864, 12.229], [0.452, 1.864, 12.228], [1.279, 5.508, 12.937], [4.682, 3.163, 12.941], [4.678, 0.585, 12.945], [2.991, 0.584, 12.945], [2.988, 3.163, 12.94], [0.386, 4.335, 13.85], [0.385, 6.65, 13.86], [3.833, 1.881, 13.813], [2.175, 6.649, 13.86], [2.175, 4.337, 13.85], [1.28, 1.875, 14.728], [4.673, 5.489, 14.909], [2.997, 5.49, 14.909], [3.834, 1.886, 15.574], [2.135, 6.806, 15.637], [2.138, 4.175, 15.64], [0.423, 4.174, 15.64], [0.425, 6.806, 15.636], [2.942, 0.766, 16.541], [2.942, 3.0, 16.579], [1.278, 5.486, 16.423], [4.728, 2.998, 16.579], [4.729, 0.767, 16.54], [3.834, 5.46, 17.379], [2.11, 1.877, 17.67], [0.452, 1.877, 17.67]]}}], "notes_on_the_results": {"notes": ["the search could add or remove atoms at the chemical potentials given, as if from a reservoir, and the interface energy includes what that gained; had the two crystals been their only source, with pure elements left over, the same cells would give 3.56 J/m², or less if those elements reacted in turn"]}, "run_times": ["structure search with the learned potential PET-MAD, 3 runs (167 to 294 atoms): 993 to 1,668 s each on 16 vCPUs (AMD EPYC, Intel Xeon).", "r²SCAN relaxation in our DFT code, 2 runs (167 to 294 atoms): 133 to 424 s each on 16 vCPUs (AMD EPYC).", "r²SCAN single point in our DFT code (294 atoms): 654 s on 16 vCPUs (AMD EPYC).", "r²SCAN single point in our DFT code (167 atoms): 86 s on 16 vCPUs (AMD EPYC)."]}